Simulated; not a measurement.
{"molecule": "HfI2", "what": "How hafnium diiodide ionises, takes up an electron and breaks into ions, in the gas", "formula": "HfI2", "about": "Each species is calculated as one molecule in vacuum, in its lowest form found. Molecules are chosen to fill series, and some have never been made.", "series": ["The ions of MI2, in the gas", "The ions of HfIX, in the gas", "The ions of HfX2, in the gas", "The ions of HfCl₂₋ₙIₙ, in the gas", "The ions of HfIₙ, in the gas", "The ions of HfI₂₋ₙ(NMe2)ₙ, in the gas", "Ions by the loss of I from MI2, in the gas", "Ions by the loss of I from HfIX, in the gas", "Ions by the loss of X from HfIX, in the gas", "Ions by the loss of X from HfX2, in the gas", "Ions by the loss of I from HfIₙ, in the gas"], "method": {"program": "PySCF 2.15.1, with density fitting. Our own code converges most of its orbitals, by direct minimisation, moves the atoms, and does some of its sums in a faster order.", "structures": "Relaxed in ωB97X-D3(BJ) and def2-TZVP (def2-SVP on C and H past 12 atoms), with core potentials beyond Kr, and with diffuse s and p functions for an anion. Differences of its forces gave the harmonic vibrations. Hirshfeld's charges and spins rest on spherical, spin-restricted Hartree–Fock atoms in their ground configurations, with fractional fillings.", "search": "A neutral's shapes, conformers and spins were searched with the learned potential OrbMol-v2, and then with DFT. Each ion was relaxed in its likely spins, first in def2-SVP, from the neutral's structure, from forms that the potential proposed and, with up to 8 atoms, from stretched and bent ones. It's the lowest form that any start reached, even if its bonds changed. Other isomers weren't searched for, and may lie lower.", "energies": "Differences of single points on those structures, with all electrons and scalar relativity (X2C), in x2c-TZVPPall with diffuse s, p and d functions (on H, x2c-TZVPall with a diffuse s). Each electronic state is the lowest found in ωB97X-D3(BJ), and the other methods start from it. Open shells are unrestricted, and so is a singlet where that was found to lower it. The main method is ωB97M-V, whose VV10 term is added after convergence, and B2GP-PLYP is a double hybrid. Each species has the spin that is lowest in ωB97M-V, unless all three other functionals put another lower. PBE0, and r²SCAN more so, tend to spread a hole or an extra electron too widely, which makes such ions too stable. An anion counts only if it holds its electron, in ωB97M-V and at its own structure, since the energy of one that doesn't depends on the basis.", "CCSD(T)": "On BHandHLYP's determinant of the same state, in x2c-QZVPPall with diffuse s to f functions (on H, x2c-TZVPPall with diffuse s and p). The empty orbitals are cut to the natural ones with fillings over about 10⁻⁴, and MP2 adds the rest. The valence is correlated, with the outer core of groups 1 to 12 and the filled d shell of groups 13 and 14. It isn't extrapolated to a complete basis.", "shared_terms": "Every method's value includes the same spin–orbit shift, from two-component X2C with Boettger's screening, in a split-valence basis, with 30% exact and 70% non-collinear Slater exchange, whose spin part is scaled where a transition metal's spin would otherwise change. In tests that scaling itself lowered a state by up to 0.14 eV (2% of an ionisation energy), and which states had it isn't recorded. The shift can also miss much of a degenerate level's lowering, which matters most in small radicals of heavy metals. Adiabatic values and thresholds are for 0 K, with the same unscaled zero-point energies. Vertical ones have none. An affinity is positive where the anion lies below the neutral.", "neutrals_whose_search_was_refined_in_PBE0-D3(BJ)_in_dft": ["HfI2", "HfI"]}, "checks_against_measurements": ["On 24 measured vertical ionisation energies of transition metals' compounds (d⁰ and d¹⁰ halides and oxides, metallocenes and two carbonyls), ωB97M-V is off by a mean of 0.22 eV (2.3%), which passes the limit of 5% that was set beforehand, as do its trends. It had no case like this one, so this counts as unchecked.", "On 23 measured adiabatic ionisation energies of transition metals' compounds (small oxides, carbonyls, Cp compounds and three monofluorides), ωB97M-V is off by a mean of 0.22 eV (2.9%), which passes the limit of 5% that was set beforehand, as do its trends. It had no case like this one, so this counts as unchecked.", "On 36 measured adiabatic electron affinities of transition metals' compounds (mostly oxides and carbonyls, with only two halides), ωB97M-V is off by a mean of 0.20 eV (9.8%), which passes the limit of 12% that was set beforehand, as do its trends. It had no case like this one, so this counts as unchecked.", "On 14 measured vertical detachment energies (two thirds of them of metal halides' closed-shell anions), ωB97M-V is off by a mean of 0.13 eV (2.7%), but that is too few to judge. It gave no value for 1 more. Its mean signed error is -2.0%, and its largest is 0.22 eV. Its differences between related molecules are 17% off, and 5 of the 5 that are clearly not zero have the right sign. The other methods' mean errors are PBE0-D3(BJ) 11.1% on 14, r²SCAN-D4 15.0% on 14, B2GP-PLYP-D3(BJ) 5.4% on 14, CCSD(T) 1.2% on 14.", "On 16 measured thresholds of dissociative ionisation (of halomethanes, three hydrides and three carbonyls), ωB97M-V is off by a mean of 0.25 eV (2.1%), which passes the limit of 3% that was set beforehand, as do its trends. It had no case like this one, so this counts as unchecked.", "Vertical affinities and the other thresholds have no check of their own."], "check_of_the_search": "120 of these molecules, of up to 25 atoms, were drawn at random and calculated again from other starts, with twice the search. Of 63 main-group ones, 59 kept their ionisation energies and adiabatic affinity within 0.05 eV (about 0.5% of an ionisation energy), and in 1 a value changed by over 0.2 eV or only one search found the ion. Of 57 with a transition metal, 54 kept their ionisation energies and adiabatic affinity within 0.05 eV (about 0.5% of an ionisation energy), and in none a value changed by over 0.2 eV or only one search found the ion.", "check_in_a_second_code": "Psi4 1.11 repeated ωB97M-V's single points for 56 small molecules drawn at random, from its own first guess and with no search for the electronic state. Of 99 adiabatic ionisation energies and affinities, 88 agree within 0.02 eV (about 0.2% of an ionisation energy, or 1% of an affinity), and 9 differ by over 0.1 eV. In 8 of those Psi4's total energies are the higher, as they would be if it stopped in a higher state. The median difference is 0.3 meV. ", "doubts": ["ωB97X-D3(BJ)'s bonds from iodine to heavy atoms are often 1 to 2% shorter than PBE0-D3(BJ)'s, and probably too short and stiff. We estimate that this lowers every method's vertical affinity and detachment energy by about 0.05 eV for each iodine, and by up to 0.3 eV (10 to 17%) in SnI4.", "Some of these results are doubtful; see the notes after them."], "ionisation": {"vertical_ionisation_energy": {"eV": {"ωB97M-V": 7.87, "PBE0-D3(BJ)": 7.62, "r²SCAN-D4": 7.75, "B2GP-PLYP-D3(BJ)": 7.53, "CCSD(T)": 7.64}, "agreement": "They agree on its sign, and span 0.34 eV (4% of ωB97M-V's).", "of_which_eV": {"spin–orbit": 0.08}}, "adiabatic_ionisation_energy": {"eV": {"ωB97M-V": 7.43, "PBE0-D3(BJ)": 7.12, "r²SCAN-D4": 7.08, "B2GP-PLYP-D3(BJ)": 7.11, "CCSD(T)": 7.28}, "agreement": "They agree on its sign, and span 0.35 eV (5% of ωB97M-V's).", "of_which_eV": {"zero-point": 0.01, "spin–orbit": 0.02}}, "the_ion's_relaxation_from_the_neutral's_structure_in_ωB97M-V_eV": -0.39, "the_orbital_that_is_emptied_in_ωB97M-V": {"percent_on": {"Hf 5d": 48, "Hf 6s": 46, "beyond the free atoms' filled and partly filled shells": 5}, "rms_radius_Å": 1.7, "note": "One of the two states is a broken-symmetry singlet, which can make this orbital too local.", "without_that_electron_it_is_a": "doublet"}}, "attachment": {"vertical_electron_affinity": {"eV": {"ωB97M-V": 1.34, "PBE0-D3(BJ)": 1.31, "r²SCAN-D4": 1.28, "B2GP-PLYP-D3(BJ)": 1.38, "CCSD(T)": 1.37}, "agreement": "They agree on its sign, and span 0.10 eV (7% of ωB97M-V's).", "of_which_eV": {"spin–orbit": 0.05}}, "adiabatic_electron_affinity": {"eV": {"ωB97M-V": 1.47, "PBE0-D3(BJ)": 1.43, "r²SCAN-D4": 1.37, "B2GP-PLYP-D3(BJ)": 1.51, "CCSD(T)": 1.53}, "agreement": "They agree on its sign, and span 0.16 eV (11% of ωB97M-V's).", "of_which_eV": {"zero-point": 0.0, "spin–orbit": 0.04}}, "anion's_vertical_detachment_energy": {"eV": {"ωB97M-V": 1.49, "PBE0-D3(BJ)": 1.44, "r²SCAN-D4": 1.36, "B2GP-PLYP-D3(BJ)": 1.52, "CCSD(T)": 1.53}, "agreement": "They agree on its sign, and span 0.17 eV (11% of ωB97M-V's).", "of_which_eV": {"spin–orbit": 0.03}}, "the_ion's_relaxation_from_the_neutral's_structure_in_ωB97M-V_eV": -0.14, "the_extra_electron's_orbital_in_the_relaxed_anion_in_ωB97M-V": {"percent_on": {"Hf 5d": 89, "Hf 6s": 5, "beyond the free atoms' filled and partly filled shells": 6}, "rms_radius_Å": 1.6, "note": "One of the two states is a broken-symmetry singlet, which can make this orbital too local.", "without_that_electron_it_is_a": "singlet"}}, "breaking": {"a_threshold_is": "The least energy that an electron has to bring, for two parts at rest in their lowest forms. An ion can appear later than that, since no barrier or rate of breaking is calculated, and attachment happens only at the molecule's resonances, which aren't calculated either. A negative threshold means that the step gives out energy. To break a bond into neutrals or an ion pair, an electron usually has to excite the molecule first, which can take several eV more than the energy given. Only the breaks that are listed were calculated, and another, such as one within a ligand or the loss of H2 or HX, may need less.", "breaks": [{"parts": [{"species": "HfI", "name": "hafnium monoiodide", "spins": {"HfI": "doublet", "HfI⁺": "singlet", "HfI⁻": "triplet"}, "in_ωB97M-V_eV": {"adiabatic ionisation energy": 6.84, "adiabatic electron affinity": 0.81}}, {"species": "I", "name": "iodine atom", "spins": {"I": "doublet", "I⁺": "triplet", "I⁻": "singlet"}, "in_ωB97M-V_eV": {"adiabatic ionisation energy": 10.32, "adiabatic electron affinity": 2.92}}], "thresholds": [{"bond dissociation energy at 0 K": "HfI2 → HfI + I", "eV": {"ωB97M-V": 3.72, "PBE0-D3(BJ)": 3.87, "r²SCAN-D4": 3.96, "B2GP-PLYP-D3(BJ)": 3.93, "CCSD(T)": 3.69}, "agreement": "They agree on its sign, and span 0.27 eV (7% of ωB97M-V's).", "of_which_eV": {"zero-point": -0.01, "spin–orbit": -0.45}}, {"dissociative ionisation": "e⁻ + HfI2 → HfI⁺ + I + 2 e⁻", "eV": {"ωB97M-V": 10.57, "PBE0-D3(BJ)": 10.6, "r²SCAN-D4": 10.6, "B2GP-PLYP-D3(BJ)": 10.68, "CCSD(T)": 10.57}, "agreement": "They agree on its sign, and span 0.11 eV (1% of ωB97M-V's).", "of_which_eV": {"zero-point": -0.01, "spin–orbit": -0.33}, "dissociation_energy_of_HfI2⁺_into_these_in_ωB97M-V_eV": 3.14}, {"dissociative ionisation": "e⁻ + HfI2 → HfI + I⁺ + 2 e⁻", "eV": {"ωB97M-V": 14.05, "PBE0-D3(BJ)": 14.23, "r²SCAN-D4": 14.34, "B2GP-PLYP-D3(BJ)": 14.2, "CCSD(T)": 13.95}, "agreement": "They agree on its sign, and span 0.39 eV (3% of ωB97M-V's).", "of_which_eV": {"zero-point": -0.01, "spin–orbit": -0.66}, "dissociation_energy_of_HfI2⁺_into_these_in_ωB97M-V_eV": 6.62}, {"dissociative attachment": "e⁻ + HfI2 → HfI⁻ + I", "eV": {"ωB97M-V": 2.92, "PBE0-D3(BJ)": 2.94, "r²SCAN-D4": 2.95, "B2GP-PLYP-D3(BJ)": 3.11, "CCSD(T)": 2.87}, "agreement": "They agree on its sign, and span 0.24 eV (8% of ωB97M-V's).", "of_which_eV": {"zero-point": -0.02, "spin–orbit": -0.39}, "dissociation_energy_of_HfI2⁻_into_these_in_ωB97M-V_eV": 4.39}, {"dissociative attachment": "e⁻ + HfI2 → HfI + I⁻", "eV": {"ωB97M-V": 0.8, "PBE0-D3(BJ)": 0.9, "r²SCAN-D4": 0.96, "B2GP-PLYP-D3(BJ)": 1.02, "CCSD(T)": 0.75}, "agreement": "They agree on its sign, and span 0.27 eV (34% of ωB97M-V's).", "of_which_eV": {"zero-point": -0.01, "spin–orbit": -0.14}, "dissociation_energy_of_HfI2⁻_into_these_in_ωB97M-V_eV": 2.27}, {"ion pair": "e⁻ + HfI2 → HfI⁺ + I⁻ + e⁻", "eV": {"ωB97M-V": 7.64, "PBE0-D3(BJ)": 7.63, "r²SCAN-D4": 7.6, "B2GP-PLYP-D3(BJ)": 7.77, "CCSD(T)": 7.63}, "agreement": "They agree on its sign, and span 0.17 eV (2% of ωB97M-V's).", "of_which_eV": {"zero-point": -0.01, "spin–orbit": -0.02}}]}], "notes": ["In ωB97M-V the lowest dissociative ionisation here is e⁻ + HfI2 → HfI⁺ + I + 2 e⁻, at 10.57 eV. It's the lowest in the other methods too.", "In ωB97M-V the lowest dissociative attachment here is e⁻ + HfI2 → HfI + I⁻, at 0.80 eV. It's the lowest in the other methods too."]}, "structures": [{"species": "HfI2", "spin": "singlet", "⟨S²⟩_in_ωB97M-V": 0.25, "spins_relaxed": ["singlet", "triplet"], "electronic_energies_of_other_low_spins_over_this_one_eV": {"triplet": {"ωB97M-V": 0.45, "PBE0-D3(BJ)": 0.2, "r²SCAN-D4": 0.11, "B2GP-PLYP-D3(BJ)": 0.26}}, "in_ωB97X-D3(BJ)": {"parts": [{"part": "Hf", "count": 1, "Hirshfeld_charge_e": 0.32, "Hirshfeld_spin": 0.0}, {"part": "I", "count": 2, "distances_Å": {"Hf–I": 2.64}, "Hirshfeld_charge_e": -0.16, "Hirshfeld_spin": 0.0}], "angles_degrees": {"I–Hf–I": [180]}, "zero_point_energy_eV": 0.028, "harmonic_wavenumbers_cm⁻¹": "16 19 172 247", "atoms_Å": "Hf 0.000 0.000 0.000; I 2.497 -0.137 0.845; I -2.496 0.137 -0.847"}}, {"species": "HfI2⁺", "spin": "doublet", "⟨S²⟩_in_ωB97M-V": 0.75, "starts_relaxed": {"by the learned potential": 16, "by DFT": 6}, "in_ωB97X-D3(BJ)": {"parts": [{"part": "Hf", "count": 1, "Hirshfeld_charge_e": 0.81, "Hirshfeld_spin": 0.97}, {"part": "I", "count": 2, "distances_Å": {"Hf–I": 2.559}, "Hirshfeld_charge_e": 0.1, "Hirshfeld_spin": 0.01}], "angles_degrees": {"I–Hf–I": [113]}, "zero_point_energy_eV": 0.035, "harmonic_wavenumbers_cm⁻¹": "51 241 266", "atoms_Å": "Hf 0.000 0.000 0.000; I 2.069 1.309 0.743; I -1.948 1.528 -0.645"}}, {"species": "HfI2⁻", "spin": "doublet", "⟨S²⟩_in_ωB97M-V": 0.76, "spins_relaxed": ["doublet", "quartet"], "starts_relaxed": {"by the learned potential": 32, "by DFT": 8}, "in_ωB97X-D3(BJ)": {"parts": [{"part": "Hf", "count": 1, "Hirshfeld_charge_e": -0.27, "Hirshfeld_spin": 0.98}, {"part": "I", "count": 2, "distances_Å": {"Hf–I": 2.726}, "Hirshfeld_charge_e": -0.37, "Hirshfeld_spin": 0.01}], "angles_degrees": {"I–Hf–I": [180]}, "zero_point_energy_eV": 0.025, "harmonic_wavenumbers_cm⁻¹": "30 31 143 206", "atoms_Å": "Hf 0.000 0.000 0.000; I 2.513 0.948 -0.464; I -2.513 -0.950 0.466"}}], "notes_on_the_results": {"doubts": ["The spin–orbit shift, which is only rough for a transition metal's ions, is 0.66 eV for e⁻ + HfI2 → HfI + I⁺ + 2 e⁻ (and over 0.3 eV for 3 more thresholds).", "In ωB97M-V, HfI2 is a mixture of spins (⟨S²⟩ is 0.25, against 0.00 for a pure singlet), and no energy is corrected for that.", "In the reference determinant of B2GP-PLYP-D3(BJ), HfI is a mixture of spins (⟨S²⟩ is 1.01, against 0.75 for a pure doublet), which makes B2GP-PLYP-D3(BJ) less sure.", "In ωB97M-V, HfI⁺ is a mixture of spins (⟨S²⟩ is 0.43, against 0.00 for a pure singlet), and no energy is corrected for that.", "In ωB97M-V, HfI2 at the anion's structure is a mixture of spins (⟨S²⟩ is 0.33, against 0.00 for a pure singlet), and no energy is corrected for that."]}, "run_times": ["ωB97X-D3(BJ) relaxations of a neutral species, with its vibrations, and its single points in four functionals and with spin–orbit coupling, and its ions at that structure, its Hartree–Fock orbitals and its dipole in small fields, in PySCF (3 atoms): 637 s on 8 vCPUs (AMD EPYC).", "CCSD(T) in a quadruple-zeta basis, in PySCF, 3 runs (3 atoms): 272 to 779 s each on 8 vCPUs (AMD EPYC).", "search over the ions' shapes, conformers and spins, with the learned potential OrbMol-v2 (3 atoms): 15 s on 4 vCPUs (AMD EPYC).", "ωB97X-D3(BJ) relaxations of a cation, with its vibrations, and its single points in four functionals and with spin–orbit coupling, in PySCF (3 atoms): 237 s on 8 vCPUs (AMD EPYC).", "ωB97X-D3(BJ) relaxations of an anion, with its vibrations, and its single points in four functionals and with spin–orbit coupling, in PySCF (3 atoms): 801 s on 8 vCPUs (AMD EPYC).", "ωB97X-D3(BJ) relaxations of a neutral species, with its vibrations, and its single points in four functionals and with spin–orbit coupling, and its ions at that structure, its Hartree–Fock orbitals and its dipole in small fields, in PySCF, 2 runs (1 to 2 atoms): 43 to 536 s each on 4 vCPUs (AMD EPYC).", "CCSD(T) in a quadruple-zeta basis, in PySCF, 6 runs (1 to 2 atoms): 11 to 679 s each on 4 vCPUs (AMD EPYC, Intel Xeon).", "ωB97X-D3(BJ) relaxations of a cation, with its vibrations, and its single points in four functionals and with spin–orbit coupling, in PySCF, 2 runs (1 to 2 atoms): 61 to 251 s each on 4 vCPUs (AMD EPYC).", "ωB97X-D3(BJ) relaxations of an anion, with its vibrations, and its single points in four functionals and with spin–orbit coupling, in PySCF, 2 runs (1 to 2 atoms): 39 to 788 s each on 4 vCPUs (AMD EPYC).", "a repeat of two charges' ωB97M-V single points, for the orbital between them, in PySCF, 3 runs (3 atoms): 69 to 86 s each on 8 vCPUs (Intel Xeon)."]}